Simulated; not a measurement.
{"step": "CH3C(CH)OH* → CH3C(CH)O* + H*", "face": "CoSi₂(111)", "about": "Part of a network of reactions for the thermal atomic layer deposition of CoSi2 on itself. The slab was cut from the crystal at rev-vdW-DF2's lattice (a = 5.349 Å), and is 10.7 Å thick, with its lowest 50% of atoms held and Si outermost. In rev-vdW-DF2 it had the lowest surface energy of 18 endings of 9 low-index faces that aren't polar, each in its smallest cell, at chemical potentials midway between those of the film's equilibria with its two neighbouring solids. In rev-vdW-DF2's tests of this slab with Cl, CO and an adatom, a finer k-mesh than the energies' moved an energy of adsorption by up to 0.02 eV (1.6%), a wider cell (where the site was the same) by 0.01 eV (1.2%), and more held layers by 0.09 eV (7.5%), where the percentages are of those energies' mean size.", "method": "Plane-wave PAW DFT in our DFT code. rev-vdW-DF2 made the structures and vibrations, from starts that learned potentials proposed, and r²SCAN+rVV10, optB88-vdW and RPBE are single points on those structures. optB88-vdW is close kin to rev-vdW-DF2, so their agreement shows little, and RPBE has no dispersion, so it binds large fragments too weakly. A star marks what is adsorbed. Each fragment is alone in its cell on a clean face, where a film that grows is crowded and rough. Energies are electronic, with no zero-point energy unless they say so. The slab is Co36Si72, with its lowest 54 atoms held, in a cell of 1.12 nm² by 27.5 Å, with a dipole correction. Its k-mesh is 2×2 shifted for structures and 3×3 shifted for energies, which are extrapolated from a Gaussian smearing of 0.2 eV. Each energy had a search for lower electronic states. rev-vdW-DF2's also tested for a magnet, and the other methods have spin only where it found one. Wavenumbers are with the slab held still, so by the reduced mass the stretch of a bond to one of its atoms is too low, by up to about half where that atom is much the lighter. Reactants and products are each at their lowest found, and apart, from runs that aren't among those timed here. Atoms count as bonded within 1.22 times the sum of their covalent radii plus 0.1 Å, and hollows of different stacking aren't told apart.", "search": "The learned potential PET-MAD began 18 scans and 40 guesses with the bonds half made, and refined the lowest, which it also tried at 24 other places. Another learned potential climbed from 32 copies of the lowest tops. DFT tried 2 of the lowest paths, and a lower one may exist. Moves between sites and conformers are taken to be faster than the step. One calculator jumped between all these structures, which is the likely cause of any warning on its trajectory's energy.", "known_errors": ["Against 15 barriers of small molecules on Ru, Rh, Ir and NiAl, derived from measurements (three are those of functionals that match molecular beams, one of them RPBE), the mean absolute error was 0.41 eV (46% of the mean size) in rev-vdW-DF2, 0.50 (55%) in r²SCAN+rVV10, 0.35 (39%) in optB88-vdW and 0.16 (18%) in RPBE. On average rev-vdW-DF2 put the 7 from the gas 0.56 eV (77%) too low, the 5 splittings on the surface 0.29 eV (31%) too low and the 3 recombinations 0.28 eV (22%) too high. In rev-vdW-DF2, 29 differences between them of over 0.2 eV (0.87 on average) were 58% off, and 86% had the right sign. So rev-vdW-DF2 missed our pass mark (0.2 eV and 25%, with differences under 50% off and 85% right in sign). RPBE met it. Trends between faces are barely tested. No measured case had a halogen, a precursor or a large ligand, or was on Mo or a silicide.", "A random 162 steps were searched again on PET-MAD alone, about three times as hard and from another seed. In rev-vdW-DF2 its top was over 0.1 eV lower (about 14% of a typical barrier) in 24, and that much higher in 11. Only 10 of the lower ones were converged saddles that lead to the products, and those were at most 0.5 eV lower.", "As a test of the program alone, VASP made r²SCAN+rVV10 single points on the same structures for 1099 steps of smaller fragments without spin. Its barriers differed from our DFT code's by a mean 0.004 eV (0.6% of their mean size), and by at most 0.03."], "outcome": "The top is a saddle that was converged on DFT's forces, with a negative curvature along its mode. DFT relaxations from its two sides gave the structures before and after it. Those could stop at 0.05 eV/Å, so either may be a shelf and no true minimum.", "top_above_the_reactants_eV": {"rev-vdW-DF2": 0.47, "r²SCAN+rVV10": 0.52, "optB88-vdW": 0.49, "RPBE": 0.52, "range": "0.05 eV, 10% of their mean size (0.05 eV without RPBE)"}, "reaction_energy_eV": {"rev-vdW-DF2": -0.81, "r²SCAN+rVV10": -0.91, "optB88-vdW": -0.8, "RPBE": -0.73, "range": "0.18 eV, 22% of their mean size (0.11 eV without RPBE)", "signs": "agree"}, "rates": {"about": "By transition-state theory, at kT/h over the highest in free energy of the top and the two sides, with no tunnelling, diffusion or count of equivalent paths. Where two fragments meet, a constant is per site, and is to be multiplied by both coverages. The adsorbate's atoms vibrate harmonically on a rigid slab, with imaginary modes and those under 50 cm⁻¹ raised to that, which understates the entropy of what is loosely bound.", "°C": [200, 300, 400], "forward": {"rev-vdW-DF2_zero_point_change_to_the_top_eV": -0.2, "rev-vdW-DF2_prefactor_over_the_top_at_300_°C_per_s": "6.6e+12", "log10_rate_constant_per_s": {"rev-vdW-DF2": [9.9, 10.5, 10.9], "r²SCAN+rVV10": [9.3, 10.0, 10.5], "optB88-vdW": [9.7, 10.3, 10.7], "RPBE": [9.4, 10.1, 10.5], "range": [0.6, 0.5, 0.4], "range_without_RPBE": [0.6, 0.5, 0.4]}}, "backward": {"rev-vdW-DF2_zero_point_change_to_the_top_eV": -0.08, "rev-vdW-DF2_prefactor_over_the_top_at_300_°C_per_s": "3.5e+13", "log10_rate_constant_per_s": {"rev-vdW-DF2": [0.7, 3.0, 4.7], "r²SCAN+rVV10": [-1.0, 1.6, 3.4], "optB88-vdW": [0.5, 2.9, 4.5], "RPBE": [1.0, 3.2, 4.8], "range": [2.0, 1.6, 1.4], "range_without_RPBE": [1.7, 1.4, 1.3]}}}, "in_rev-vdW-DF2": {"apart": {"CH3C(CH)OH*": "C to 1 Co and 1 Si", "CH3C(CH)O*": "C to 1 Co and 1 Si; O to 1 Si", "H*": "H to 1 Co and 1 Si"}, "along_the_path": {"before": {"eV_against_the_top_on_the_structures_mesh": -0.47, "parting_O8–H9_Å": 1.0, "bonded": "C to 1 Co and 1 Si"}, "top": {"eV_against_the_top_on_the_structures_mesh": 0.0, "parting_O8–H9_Å": 1.41, "bonded": "C to 1 Co and 1 Si; H to 1 Co"}, "after": {"eV_against_the_top_on_the_structures_mesh": -1.27, "parting_O8–H9_Å": 3.66, "bonded": "C to 1 Co and 1 Si; O to 1 Si; H to 1 Co and 1 Si"}}, "at_the_top": {"bonds_to_the_slab_Å": {"C1–Si(s)": [1.84], "C1–Co(s)": [2.17], "H9–Co(s)": [1.78]}, "own_bonds_Å": {"C1–H2": 1.09, "C1–C3": 1.44, "C3–C4": 1.5, "C4–H5": 1.1, "C4–H6": 1.1, "C4–H7": 1.1, "C3–O8": 1.27}, "bader_charge_e": -0.85, "bader_charges_e": {"C1": -0.86, "H2": 0.04, "C3": 0.79, "C4": 0.01, "H5": 0.03, "H6": 0.04, "H7": 0.04, "O8": -1.08, "H9": 0.15}, "work_function_eV": {"clean": 5.15, "with_it": 4.62}, "d_band_centre_of_the_bonded_atoms_when_clean_eV": -1.26, "largest_move_of_a_slab_atom_Å": 0.19, "wavenumbers_cm-1": "1059i 43 78 89 125 234 285 291 537 566 692 764 795 888 955 965 999 1123 1305 1339 1403 1425 1502 2945 3011 3028 3052", "structure_Å": "C1 0.00 0.00 1.39; H2 -0.22 0.98 1.82; C3 0.62 -0.92 2.30; C4 1.36 -0.41 3.51; H5 1.89 0.53 3.28; H6 0.63 -0.19 4.30; H7 2.06 -1.16 3.87; O8 0.52 -2.18 2.17; H9 -0.21 -2.50 1.00; Co(s) 1.01 0.39 -0.49; Si(s) -1.04 -0.70 0.04; Co(s) -0.88 -2.85 -0.60"}}, "run_times": ["a search for a fragment's poses with the learned potential PET-MAD (117 atoms): 1,069 s on 16 vCPUs (Intel Xeon).", "a search for a step's saddles with the learned potential PET-MAD (117 atoms): 991 s on 16 vCPUs (Intel Xeon).", "rev-vdW-DF2 search for a saddle and its ends in our DFT code, with the learned potential PET-MAD choosing the steps (117 atoms): 989 s on 16 vCPUs (AMD EPYC).", "rev-vdW-DF2 relaxation of a slab in our DFT code (108 atoms): 32 s on 16 vCPUs (AMD EPYC).", "rev-vdW-DF2 single point on a slab in our DFT code, with a search for lower electronic states, 3 runs (108 to 117 atoms): 19 to 435 s each on 16 vCPUs (AMD EPYC).", "r²SCAN+rVV10 single point on a slab in our DFT code, with a search for lower electronic states, 2 runs (108 to 117 atoms): 115 to 245 s each on 16 vCPUs (AMD EPYC).", "optB88-vdW single point on a slab in our DFT code, with a search for lower electronic states, 2 runs (108 to 117 atoms): 45 to 75 s each on 16 vCPUs (AMD EPYC).", "RPBE single point on a slab in our DFT code, with a search for lower electronic states, 2 runs (108 to 117 atoms): 34 to 53 s each on 16 vCPUs (AMD EPYC).", "searches for saddles and their ends with a learned potential, and not DFT (117 atoms): 22 s on one shared H100.", "rev-vdW-DF2 force constants of an adsorbate by finite differences in our DFT code, 2 runs (117 atoms): 513 to 522 s each on 16 vCPUs (AMD EPYC)."]}